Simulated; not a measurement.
{"formula": "Na3Gd(CO3)3", "space_group": "Ama2", "property": "infrared spectrum", "method": {"name": "r²SCAN, from the harmonic vibrations at Γ and the Born charges, with those charges from Berry phases, and with the electronic permittivity in HSE06", "program": "dft", "known_error": "In our tests of r²SCAN on 200 measured infrared and Raman lines of 41 crystals, half of the frequencies were within 1.6% and nine in ten within 7%, soft ones worst, but no intensity was compared with a measurement; none of those tests was on a magnet."}, "notes": ["In our tests HSE06's electronic permittivity was 5% below the measured one in MnO, and 7 to 25% below PBEsol+U's in four oxides.", "By symmetry, the optical modes are 20A2, seen in Raman spectra alone; and 26A1 + 20B1 + 27B2, seen in both Raman and infrared spectra.", "Only a few kinds of bond are examined in naming a mode's motion, so it may also stretch others.", "The lines are at their harmonic, transverse frequencies. Stability away from Γ wasn't calculated. Intensities are areas, averaged over directions and for a mole of the formula as it's written. A relative one has the largest as 100, and is null where symmetry forbids the line. Brackets give the direction of the field that is absorbed. Only the main shares of the kinetic energy are given.", "The remaining notes are on the crystal's structure and ground state.", "The gap in r²SCAN is typically 20 to 30% too narrow, by our tests.", "r²SCAN can choose the wrong magnetic order, or give one to a crystal that really has none."], "caution": "The crystal's structure or ground state is in some doubt; see the notes after the results.", "values": {"infrared_active_lines": 73, "strongest_line_cm-1": 1473, "its_intensity_km_per_mol": 2800, "total_intensity_km_per_mol": 10462, "highest_polar_longitudinal_frequency_cm-1": 1607, "lines": [{"frequency_cm-1": 75, "symmetry": "A2", "relative_intensity": null, "raman_active": true, "kinetic_energy": "O 55%, Gd 22%", "motion": "shifts CO₃ groups"}, {"frequency_cm-1": 76, "symmetry": "B2 (∥ b)", "relative_intensity": 0, "raman_active": true, "kinetic_energy": "Gd 58%, O 24%, Na 15%"}, {"frequency_cm-1": 78, "symmetry": "A1 (∥ c)", "relative_intensity": 0, "raman_active": true, "kinetic_energy": "Gd 63%, O 24%"}, {"frequency_cm-1": 81, "symmetry": "A2", "relative_intensity": null, "raman_active": true, "kinetic_energy": "O 64%, Na 23%"}, {"frequency_cm-1": 91, "symmetry": "B1 (∥ a)", "relative_intensity": 0, "raman_active": true, "kinetic_energy": "O 87%", "motion": "turns CO₃ groups"}, {"frequency_cm-1": 114, "symmetry": "B1 (∥ a)", "relative_intensity": 1, "raman_active": true, "kinetic_energy": "Na 78%"}, {"frequency_cm-1": 116, "symmetry": "A2", "relative_intensity": null, "raman_active": true, "kinetic_energy": "Na 47%, Gd 25%, O 24%"}, {"frequency_cm-1": 126, "symmetry": "B1 (∥ a)", "relative_intensity": 2, "raman_active": true, "kinetic_energy": "O 71%, Na 18%"}, {"frequency_cm-1": 129, "symmetry": "B2 (∥ b)", "relative_intensity": 0, "raman_active": true, "kinetic_energy": "O 65%, Na 29%", "motion": "turns CO₃ groups"}, {"frequency_cm-1": 133, "symmetry": "A1 (∥ c)", "relative_intensity": 1, "raman_active": true, "kinetic_energy": "Na 65%, Gd 19%"}, {"frequency_cm-1": 136, "symmetry": "A2", "relative_intensity": null, "raman_active": true, "kinetic_energy": "O 70%, Na 17%", "motion": "shifts CO₃ groups"}, {"frequency_cm-1": 137, "symmetry": "B2 (∥ b)", "relative_intensity": 0, "raman_active": true, "kinetic_energy": "Na 66%, O 18%, Gd 16%"}, {"frequency_cm-1": 142, "symmetry": "B1 (∥ a)", "relative_intensity": 0, "raman_active": true, "kinetic_energy": "Na 50%, O 47%"}, {"frequency_cm-1": 150, "symmetry": "A2", "relative_intensity": null, "raman_active": true, "kinetic_energy": "Na 60%, O 33%"}, {"frequency_cm-1": 151, "symmetry": "B1 (∥ a)", "relative_intensity": 4, "raman_active": true, "kinetic_energy": "O 35%, Na 30%, Gd 29%"}, {"frequency_cm-1": 151, "symmetry": "A1 (∥ c)", "relative_intensity": 0, "raman_active": true, "kinetic_energy": "O 68%", "motion": "shifts CO₃ groups"}, {"frequency_cm-1": 156, "symmetry": "A1 (∥ c)", "relative_intensity": 2, "raman_active": true, "kinetic_energy": "Na 78%"}, {"frequency_cm-1": 156, "symmetry": "B2 (∥ b)", "relative_intensity": 1, "raman_active": true, "kinetic_energy": "O 44%, Na 33%, Gd 16%"}, {"frequency_cm-1": 157, "symmetry": "A2", "relative_intensity": null, "raman_active": true, "kinetic_energy": "O 64%, Na 30%"}, {"frequency_cm-1": 161, "symmetry": "B1 (∥ a)", "relative_intensity": 1, "raman_active": true, "kinetic_energy": "O 65%, Na 20%"}, {"frequency_cm-1": 162, "symmetry": "B2 (∥ b)", "relative_intensity": 0, "raman_active": true, "kinetic_energy": "Na 70%, O 21%"}, {"frequency_cm-1": 171, "symmetry": "A2", "relative_intensity": null, "raman_active": true, "kinetic_energy": "O 70%, Na 21%", "motion": "turns CO₃ groups"}, {"frequency_cm-1": 171, "symmetry": "A1 (∥ c)", "relative_intensity": 0, "raman_active": true, "kinetic_energy": "O 58%, Na 31%"}, {"frequency_cm-1": 175, "symmetry": "A1 (∥ c)", "relative_intensity": 0, "raman_active": true, "kinetic_energy": "Na 45%, O 36%"}, {"frequency_cm-1": 178, "symmetry": "B1 (∥ a)", "relative_intensity": 0, "raman_active": true, "kinetic_energy": "Na 64%, O 32%"}, {"frequency_cm-1": 182, "symmetry": "B2 (∥ b)", "relative_intensity": 0, "raman_active": true, "kinetic_energy": "Na 43%, O 29%, Gd 20%"}, {"frequency_cm-1": 184, "symmetry": "A1 (∥ c)", "relative_intensity": 7, "raman_active": true, "kinetic_energy": "Na 40%, O 39%"}, {"frequency_cm-1": 188, "symmetry": "B1 (∥ a)", "relative_intensity": 0, "raman_active": true, "kinetic_energy": "O 74%, Na 23%", "motion": "turns CO₃ groups"}, {"frequency_cm-1": 189, "symmetry": "B2 (∥ b)", "relative_intensity": 4, "raman_active": true, "kinetic_energy": "Na 48%, O 46%"}, {"frequency_cm-1": 192, "symmetry": "A2", "relative_intensity": null, "raman_active": true, "kinetic_energy": "O 69%, Na 17%"}, {"frequency_cm-1": 194, "symmetry": "B2 (∥ b)", "relative_intensity": 0, "raman_active": true, "kinetic_energy": "Na 67%, Gd 15%"}, {"frequency_cm-1": 206, "symmetry": "B1 (∥ a)", "relative_intensity": 4, "raman_active": true, "kinetic_energy": "O 83%", "motion": "turns CO₃ groups"}, {"frequency_cm-1": 206, "symmetry": "A1 (∥ c)", "relative_intensity": 0, "raman_active": true, "kinetic_energy": "O 74%, Na 18%", "motion": "turns CO₃ groups"}, {"frequency_cm-1": 210, "symmetry": "A2", "relative_intensity": null, "raman_active": true, "kinetic_energy": "O 89%", "motion": "turns CO₃ groups"}, {"frequency_cm-1": 215, "symmetry": "A1 (∥ c)", "relative_intensity": 3, "raman_active": true, "kinetic_energy": "O 50%, Na 48%"}, {"frequency_cm-1": 217, "symmetry": "B1 (∥ a)", "relative_intensity": 0, "raman_active": true, "kinetic_energy": "O 53%, Na 40%"}, {"frequency_cm-1": 220, "symmetry": "A2", "relative_intensity": null, "raman_active": true, "kinetic_energy": "O 92%", "motion": "turns CO₃ groups"}, {"frequency_cm-1": 224, "symmetry": "B2 (∥ b)", "relative_intensity": 0, "raman_active": true, "kinetic_energy": "O 83%"}, {"frequency_cm-1": 227, "symmetry": "B2 (∥ b)", "relative_intensity": 0, "raman_active": true, "kinetic_energy": "O 57%, Na 37%"}, {"frequency_cm-1": 230, "symmetry": "A1 (∥ c)", "relative_intensity": 0, "raman_active": true, "kinetic_energy": "O 85%"}, {"frequency_cm-1": 234, "symmetry": "A2", "relative_intensity": null, "raman_active": true, "kinetic_energy": "O 60%, Na 32%"}, {"frequency_cm-1": 236, "symmetry": "B1 (∥ a)", "relative_intensity": 2, "raman_active": true, "kinetic_energy": "O 85%", "motion": "turns CO₃ groups"}, {"frequency_cm-1": 237, "symmetry": "B2 (∥ b)", "relative_intensity": 0, "raman_active": true, "kinetic_energy": "O 44%, Na 42%"}, {"frequency_cm-1": 242, "symmetry": "A1 (∥ c)", "relative_intensity": 1, "raman_active": true, "kinetic_energy": "O 62%, Na 21%", "motion": "stretches Gd–O"}, {"frequency_cm-1": 249, "symmetry": "B2 (∥ b)", "relative_intensity": 6, "raman_active": true, "kinetic_energy": "O 72%", "motion": "stretches Gd–O"}, {"frequency_cm-1": 252, "symmetry": "A2", "relative_intensity": null, "raman_active": true, "kinetic_energy": "O 38%, Na 31%, Gd 22%"}, {"frequency_cm-1": 256, "symmetry": "A1 (∥ c)", "relative_intensity": 5, "raman_active": true, "kinetic_energy": "Na 48%, O 43%"}, {"frequency_cm-1": 257, "symmetry": "B1 (∥ a)", "relative_intensity": 11, "raman_active": true, "kinetic_energy": "O 59%, Na 24%", "motion": "shifts CO₃ groups"}, {"frequency_cm-1": 266, "symmetry": "A1 (∥ c)", "relative_intensity": 2, "raman_active": true, "kinetic_energy": "O 68%, Na 20%"}, {"frequency_cm-1": 274, "symmetry": "B2 (∥ b)", "relative_intensity": 6, "raman_active": true, "kinetic_energy": "O 53%, Na 39%"}, {"frequency_cm-1": 284, "symmetry": "B1 (∥ a)", "relative_intensity": 0, "raman_active": true, "kinetic_energy": "O 84%", "motion": "turns CO₃ groups"}, {"frequency_cm-1": 288, "symmetry": "A1 (∥ c)", "relative_intensity": 0, "raman_active": true, "kinetic_energy": "O 66%, Na 25%", "motion": "stretches Gd–O"}, {"frequency_cm-1": 290, "symmetry": "B2 (∥ b)", "relative_intensity": 2, "raman_active": true, "kinetic_energy": "O 67%, Na 20%"}, {"frequency_cm-1": 308, "symmetry": "A2", "relative_intensity": null, "raman_active": true, "kinetic_energy": "O 92%", "motion": "turns CO₃ groups"}, {"frequency_cm-1": 310, "symmetry": "B2 (∥ b)", "relative_intensity": 0, "raman_active": true, "kinetic_energy": "O 47%, Na 46%"}, {"frequency_cm-1": 320, "symmetry": "B2 (∥ b)", "relative_intensity": 0, "raman_active": true, "kinetic_energy": "O 79%", "motion": "shifts CO₃ groups"}, {"frequency_cm-1": 346, "symmetry": "A1 (∥ c)", "relative_intensity": 0, "raman_active": true, "kinetic_energy": "O 73%, Na 22%"}, {"frequency_cm-1": 679, "symmetry": "B1 (∥ a)", "relative_intensity": 0, "raman_active": true, "kinetic_energy": "O 93%", "motion": "bends CO₃ groups"}, {"frequency_cm-1": 681, "symmetry": "B2 (∥ b)", "relative_intensity": 0, "raman_active": true, "kinetic_energy": "O 93%", "motion": "bends CO₃ groups"}, {"frequency_cm-1": 684, "symmetry": "A1 (∥ c)", "relative_intensity": 0, "raman_active": true, "kinetic_energy": "O 93%", "motion": "bends CO₃ groups"}, {"frequency_cm-1": 689, "symmetry": "A2", "relative_intensity": null, "raman_active": true, "kinetic_energy": "O 92%", "motion": "bends CO₃ groups"}, {"frequency_cm-1": 689, "symmetry": "B2 (∥ b)", "relative_intensity": 0, "raman_active": true, "kinetic_energy": "O 93%", "motion": "bends CO₃ groups"}, {"frequency_cm-1": 695, "symmetry": "A1 (∥ c)", "relative_intensity": 0, "raman_active": true, "kinetic_energy": "O 92%", "motion": "bends CO₃ groups"}, {"frequency_cm-1": 725, "symmetry": "B1 (∥ a)", "relative_intensity": 1, "raman_active": true, "kinetic_energy": "O 91%", "motion": "bends CO₃ groups"}, {"frequency_cm-1": 728, "symmetry": "A2", "relative_intensity": null, "raman_active": true, "kinetic_energy": "O 91%", "motion": "bends CO₃ groups"}, {"frequency_cm-1": 733, "symmetry": "A1 (∥ c)", "relative_intensity": 0, "raman_active": true, "kinetic_energy": "O 91%", "motion": "bends CO₃ groups"}, {"frequency_cm-1": 734, "symmetry": "B2 (∥ b)", "relative_intensity": 0, "raman_active": true, "kinetic_energy": "O 92%", "motion": "bends CO₃ groups"}, {"frequency_cm-1": 742, "symmetry": "B2 (∥ b)", "relative_intensity": 0, "raman_active": true, "kinetic_energy": "O 92%", "motion": "bends CO₃ groups"}, {"frequency_cm-1": 748, "symmetry": "A1 (∥ c)", "relative_intensity": 0, "raman_active": true, "kinetic_energy": "O 92%", "motion": "bends CO₃ groups"}, {"frequency_cm-1": 837, "symmetry": "B1 (∥ a)", "relative_intensity": 1, "raman_active": true, "kinetic_energy": "C 79%, O 21%", "motion": "bends CO₃ groups"}, {"frequency_cm-1": 842, "symmetry": "A2", "relative_intensity": null, "raman_active": true, "kinetic_energy": "C 78%, O 22%", "motion": "bends CO₃ groups"}, {"frequency_cm-1": 845, "symmetry": "A2", "relative_intensity": null, "raman_active": true, "kinetic_energy": "C 79%, O 21%", "motion": "bends CO₃ groups"}, {"frequency_cm-1": 846, "symmetry": "A1 (∥ c)", "relative_intensity": 3, "raman_active": true, "kinetic_energy": "C 78%, O 22%", "motion": "bends CO₃ groups"}, {"frequency_cm-1": 854, "symmetry": "B1 (∥ a)", "relative_intensity": 0, "raman_active": true, "kinetic_energy": "C 78%, O 22%", "motion": "bends CO₃ groups"}, {"frequency_cm-1": 855, "symmetry": "B2 (∥ b)", "relative_intensity": 1, "raman_active": true, "kinetic_energy": "C 78%, O 22%", "motion": "bends CO₃ groups"}, {"frequency_cm-1": 1083, "symmetry": "B2 (∥ b)", "relative_intensity": 0, "raman_active": true, "kinetic_energy": "O 99%", "motion": "stretches C–O symmetrically"}, {"frequency_cm-1": 1083, "symmetry": "A1 (∥ c)", "relative_intensity": 0, "raman_active": true, "kinetic_energy": "O 99%", "motion": "stretches C–O symmetrically"}, {"frequency_cm-1": 1093, "symmetry": "B1 (∥ a)", "relative_intensity": 0, "raman_active": true, "kinetic_energy": "O 100%", "motion": "stretches C–O symmetrically"}, {"frequency_cm-1": 1095, "symmetry": "A2", "relative_intensity": null, "raman_active": true, "kinetic_energy": "O 100%", "motion": "stretches C–O symmetrically"}, {"frequency_cm-1": 1102, "symmetry": "B2 (∥ b)", "relative_intensity": 0, "raman_active": true, "kinetic_energy": "O 100%", "motion": "stretches C–O symmetrically"}, {"frequency_cm-1": 1102, "symmetry": "A1 (∥ c)", "relative_intensity": 0, "raman_active": true, "kinetic_energy": "O 100%", "motion": "stretches C–O symmetrically"}, {"frequency_cm-1": 1407, "symmetry": "B2 (∥ b)", "relative_intensity": 1, "raman_active": true, "kinetic_energy": "C 72%, O 28%", "motion": "stretches C–O antisymmetrically"}, {"frequency_cm-1": 1411, "symmetry": "A1 (∥ c)", "relative_intensity": 32, "raman_active": true, "kinetic_energy": "C 72%, O 28%", "motion": "stretches C–O antisymmetrically"}, {"frequency_cm-1": 1425, "symmetry": "A2", "relative_intensity": null, "raman_active": true, "kinetic_energy": "C 73%, O 27%", "motion": "stretches C–O antisymmetrically"}, {"frequency_cm-1": 1431, "symmetry": "B1 (∥ a)", "relative_intensity": 79, "raman_active": true, "kinetic_energy": "C 73%, O 27%", "motion": "stretches C–O antisymmetrically"}, {"frequency_cm-1": 1449, "symmetry": "A1 (∥ c)", "relative_intensity": 0, "raman_active": true, "kinetic_energy": "C 72%, O 28%", "motion": "stretches C–O antisymmetrically"}, {"frequency_cm-1": 1468, "symmetry": "A2", "relative_intensity": null, "raman_active": true, "kinetic_energy": "C 73%, O 27%", "motion": "stretches C–O antisymmetrically"}, {"frequency_cm-1": 1473, "symmetry": "B2 (∥ b)", "relative_intensity": 100, "raman_active": true, "kinetic_energy": "C 72%, O 28%", "motion": "stretches C–O antisymmetrically"}, {"frequency_cm-1": 1479, "symmetry": "A1 (∥ c)", "relative_intensity": 11, "raman_active": true, "kinetic_energy": "C 73%, O 27%", "motion": "stretches C–O antisymmetrically"}, {"frequency_cm-1": 1496, "symmetry": "A1 (∥ c)", "relative_intensity": 29, "raman_active": true, "kinetic_energy": "C 73%, O 27%", "motion": "stretches C–O antisymmetrically"}, {"frequency_cm-1": 1501, "symmetry": "B1 (∥ a)", "relative_intensity": 30, "raman_active": true, "kinetic_energy": "C 73%, O 27%", "motion": "stretches C–O antisymmetrically"}, {"frequency_cm-1": 1509, "symmetry": "B2 (∥ b)", "relative_intensity": 4, "raman_active": true, "kinetic_energy": "C 72%, O 28%", "motion": "stretches C–O antisymmetrically"}, {"frequency_cm-1": 1579, "symmetry": "B2 (∥ b)", "relative_intensity": 6, "raman_active": true, "kinetic_energy": "C 72%, O 28%", "motion": "stretches C–O antisymmetrically"}]}, "structure": {"cell": {"a": 9.917, "b": 10.948, "c": 7.088}, "sites": [["Na", "4a", 0, 0, 0], ["Na", "4b", 0.25, 0.0181, 0.3167], ["Na", "4b", 0.25, 0.2955, 0.4301], ["Gd", "4b", 0.25, 0.2279, 0.9291], ["C", "4b", 0.25, 0.0122, 0.702], ["C", "8c", 0.0013, 0.2947, 0.7563], ["O", "4b", 0.25, 0.0097, 0.8864], ["O", "4b", 0.25, 0.1169, 0.6215], ["O", "4b", 0.25, 0.4128, 0.108], ["O", "8c", 0.0119, 0.1935, 0.8447], ["O", "8c", 0.1093, 0.3589, 0.7303], ["O", "8c", 0.1134, 0.1662, 0.1982]], "relaxed_in": "r²SCAN", "starting_structure": "a measured one from the Crystallography Open Database"}, "ground_state": {"method": "r²SCAN", "program": "dft", "energy_above_hull_meV_per_atom": 0, "magnetic_order": "ferromagnetic", "kind_of_order_is_decided_in_this_method": false}, "notes_on_the_results": {"notes": ["The Born charges, as means over directions and each element's atoms, are 1.13 for Na, 3.84 for Gd, 2.13 for C and −1.51 for O. A line's dipole needn't follow from the mean Born charges, since their principal values run from 0.26 to 3.89 for C and from −3.57 to −0.60 for O.", "The remaining notes are on the crystal's structure and ground state.", "The magnetic order is undecided, since the lowest states are too close to rank with confidence.", "The gap depends on the order: in r²SCAN and on the same k-points, another state, with opposed spins and no net moment, has a gap that is 0.06 eV wider."]}, "run_times": {"this_property": ["r²SCAN finite-difference Γ-point phonons with their ground state (32 atoms, 32 k-points, spin-polarised): 8.1 min on 16 vCPUs (AMD EPYC).", "r²SCAN single point with Berry-phase polarisation, 56 runs (32 atoms, 48 k-points, spin-polarised): 11 s to 2.0 min each on 16 vCPUs, summing to 32 min.", "HSE06 single point (32 atoms, 8 k-points, spin-polarised): 75 s on 16 vCPUs (Intel Xeon).", "HSE06 DFPT permittivity and Born charges with their ground state (32 atoms, 8 k-points, further k-points of its own for the field's response, spin-polarised): 5.1 min on 32 vCPUs (Intel Xeon).", "Together these used 14 vCPU-hours."]}}